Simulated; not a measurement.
{"formula": "CePt", "space_group": "Cmcm", "property": "surface energy and work function", "of": {"face": "(1 1 0)", "termination": "Ce, with Pt at 1.00 Å beneath it as cut"}, "method": {"name": "r²SCAN on a slab", "program": "dft", "known_error": "In our r²SCAN tests on four faces of Fe and Ni, work functions were 0.25 to 1.0 eV too low, and Fe's mean surface energy matched measurement; other magnets' are untested."}, "notes": ["The slab was started in the crystal's magnetic order, and no other was tried at the face.", "Its f electrons can settle in other orbitals than the crystal's, which isn't checked directly. In our tests that moved a metal's surface energy by about 0.1 J/m², and made an oxide's far too high.", "The surface stress is rough: in our test on one face of a metal, it went from 0.8 to 1.9 N/m with the mesh and the thickness.", "The moments are sizes, for each element's outermost atoms, however deep those lie. Each is within a sphere whose radius is about 0.4 of its atom's shortest bond, so a change in that bond at the face changes the value by that alone.", "The cut breaks 22.9 Ce–Ce (3.77 to 3.90 Å) and 22.9 Ce–Pt (2.99 to 3.22 Å) bonds per nm², for the two new faces together.", "The slab is bare and stoichiometric. A learned potential (PET-OMat) chose its cut and starting positions, from which r²SCAN relaxed it. A reconstruction may have been missed, and no other thickness was tried.", "The values leave out spin–orbit coupling.", "The remaining notes are on the crystal's structure and ground state.", "r²SCAN leaves the 4f electron of trivalent Ce at the Fermi level, which can make an insulator a metal. A partly filled 4f shell has several states in r²SCAN, and a calculation can end in one that is up to 0.1 eV per atom above the lowest.", "r²SCAN can give a metal moments that are too large, or that the real one lacks, and can choose the wrong order."], "caution": "Some of these results are doubtful; see the notes after them.", "values": {"surface_energy_J_per_m2": 1.23, "work_function_eV": 2.26, "tensile_surface_stress_averaged_over_directions_N_per_m": 1.4, "outer_atoms_move_out_from_slab_middle_A": {"Ce": -0.13}, "moment_within_spheres_of_topmost_atoms_μB": {"Ce": 1.12}, "their_moment_within_spheres_in_the_crystal_μB": {"Ce": 0.94}}, "structure": {"cell": {"a": 3.899, "b": 11.183, "c": 4.423}, "sites": [["Ce", "4c", 0, 0.1367, 0.25], ["Pt", "4c", 0, 0.4077, 0.25]], "relaxed_in": "r²SCAN", "starting_structure": "a measured one from the Crystallography Open Database", "slab": {"atoms": 12, "thickness_A": 11.0, "surface_cell": {"a": 4.42, "b": 5.92, "gamma": 90.0}}}, "ground_state": {"method": "r²SCAN", "program": "dft", "energy_above_hull_meV_per_atom": 0, "magnetic_order": "ferromagnetic", "kind_of_order_is_decided_in_this_method": false}, "notes_on_the_results": {"notes": ["Those differ slightly, which adds to the error of any difference between the runs, and can by itself fail a check.", "Another cut of this face, which the learned potential puts about as low or lower, wasn't calculated to the end or failed a check.", "The remaining notes are on the crystal's structure and ground state.", "Learned potentials relaxed some other structures of this formula and put them higher, and DFT didn't calculate them, so one may still be lower.", "The magnetic order is undecided, since the lowest states are too close to rank with confidence.", "Spin–orbit coupling takes the ground state's density of states at the Fermi level from 1.84 to 2.60 per eV per atom. So large a change may come from a sharp peak, and is then unreliable."]}, "run_times": {"this_property": ["The learned potential PET-OMat, first guess at the structure, which DFT may not use (4 atoms): 7 s on 4 vCPUs (AMD EPYC).", "The learned potential PET-OMat, screening and relaxations of candidate slabs, 3 runs (at most 96 atoms): from 19 s (1 face) to 92 s (13 faces) on 16 vCPUs (AMD EPYC), summing to 2.2 min.", "r²SCAN relaxation in a fixed cell, 4 runs (12 atoms, spin-polarised, cell with vacuum): from 5.5 min (100 k-points, 5 steps) to 54 min (63 k-points, 8 steps) on 16 vCPUs, summing to 79 min.", "r²SCAN relaxation in a fixed cell (24 atoms, 35 k-points, spin-polarised, cell with vacuum, 6 steps): 3.4 h on 32 vCPUs (Intel Xeon).", "r²SCAN single point, 4 runs (12 atoms, spin-polarised, cell with vacuum): from 6.8 min (182 k-points) to 41 min (196 k-points) on 16 vCPUs (Intel Xeon), summing to 94 min.", "r²SCAN single point (24 atoms, 70 k-points, spin-polarised, cell with vacuum): 4.0 h on 32 vCPUs (Intel Xeon).", "r²SCAN single point, 4 runs (spin-polarised): from 33 s (4 atoms, 2,340 k-points) to 64 s (8 atoms, 1,050 k-points) on 16 vCPUs (Intel Xeon), summing to 2.9 min.", "r²SCAN relaxation in a fixed cell, with its SCF unconverged, 2 runs (spin-polarised, cell with vacuum): 6.2 min (12 atoms, 63 k-points) and 41 min (24 atoms, 35 k-points) on 16 vCPUs (Intel Xeon).", "r²SCAN single point, with its SCF unconverged (24 atoms, 70 k-points, spin-polarised, cell with vacuum): 67 min on 16 vCPUs (Intel Xeon).", "Together these used 314 vCPU-hours.", "These runs were for 5 cuts of its faces together."]}}